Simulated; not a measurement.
{"formula": "Ta4VMo3", "space_group": "Pmmm", "property": "relaxed structure and formation energy", "method": {"name": "r²SCAN", "program": "dft", "known_error": "On magnetic metals in our tests, it missed measured formation enthalpies by 0.08 eV per atom and volumes by 2% on average. Its competing phases and elements may have used any of our builds. Put on one zero, their energies agreed within 0.13 meV per atom in nine of ten, but about one magnetic run in fifty ended in another state."}, "notes": ["A learned potential took the relaxation's first steps, and DFT finished it. No distortion of lower symmetry was looked for, except any that an order of spins or orbitals brings, so the crystal may be unstable against one.", "The values with spin–orbit coupling rest on a further run, with no atom moved and the spins started along c. All the others leave it out.", "The hull is built from a list of measured and predicted phases of these elements, in the same method. Most of those were relaxed by a learned potential and then loosely by DFT, which in a few left the potential's cell as it was.", "In our tests the cohesive energies of 22 transition metals missed by 0.4 eV per atom on average, and a compound carries its elements' errors in proportion.", "The states at the Fermi level are averaged over about 0.1 eV.", "A label such as Ta1 counts that element's sites, in the structure's order.", "The formation energy is relative to bcc Ta, bcc V and bcc Mo.", "Our list of phases has no other structure of this formula, so none was compared.", "A non-collinear magnetic order, of which none was calculated, may be lower.", "r²SCAN can give a metal moments that are too large, or that the real one lacks, and can choose the wrong order."], "structure": {"cell": {"a": 3.215, "b": 4.534, "c": 9.091}, "sites": [["Ta", "1a", 0, 0, 0], ["Ta", "1c", 0, 0, 0.5], ["Ta", "2r", 0, 0.5, 0.2514], ["V", "1f", 0.5, 0.5, 0], ["Mo", "1h", 0.5, 0.5, 0.5], ["Mo", "2s", 0.5, 0, 0.2455]], "relaxed_in": "r²SCAN", "before_relaxation": {"source": "a calculated one from the Alexandria database", "space_group": "Pmmm", "cell": {"a": 3.222, "b": 4.551, "c": 9.084}, "sites": [["Ta", "1a", 0, 0, 0], ["Ta", "1c", 0, 0, 0.5], ["Ta", "2r", 0, 0.5, 0.2487], ["V", "1f", 0.5, 0.5, 0], ["Mo", "1h", 0.5, 0.5, 0.5], ["Mo", "2s", 0.5, 0, 0.2457]]}}, "values": {"formation_energy_eV_per_atom": -0.156, "energy_above_hull_meV_per_atom": 29, "cohesive_energy_eV_per_atom": 6.83, "band_gap_eV": 0.0, "states_at_fermi_level_per_eV_per_atom": 0.78, "unenhanced_sommerfeld_coefficient_mJ_per_K2_per_mol_of_atoms": 1.84, "density_g_per_cm3": 13.32, "volume_Å3_per_atom": 16.56, "magnetic_order": "antiferromagnetic", "kind_of_order_is_decided_in_this_method": true, "net_moment_μB_per_formula_unit": 0.0, "formation_energy_with_spin_orbit_eV_per_atom": -0.164, "band_gap_with_spin_orbit_eV": 0.0, "states_at_fermi_level_with_spin_orbit_per_eV_per_atom": 0.74, "dimensions_of_bonding": 3, "is_polar": false, "nearest_neighbours_Å": {"Ta–Mo": 2.75, "Ta–V": 2.78}, "neighbours": {"Ta1": "4 Mo at 2.75 Å, 4 V at 2.78 Å and 6 Ta (2 at 3.21 and 4 at 3.22 Å)", "Ta2": "8 Mo (4 at 2.78 and 4 at 2.82 Å) and 6 Ta (4 at 3.20 and 2 at 3.21 Å)", "Ta3": "6 Mo (2 at 2.77 and 4 at 2.78 Å), 2 V at 2.79 Å and 6 Ta (2 at 3.20, 2 at 3.21 and 2 at 3.22 Å)", "V": "8 Ta (4 at 2.78 and 4 at 2.79 Å), 4 Mo at 3.18 Å and 2 V at 3.21 Å", "Mo1": "8 Ta (4 at 2.77 and 4 at 2.78 Å) and 6 Mo (2 at 3.21 and 4 at 3.24 Å)", "Mo2": "8 Ta (2 at 2.75, 4 at 2.78 and 2 at 2.82 Å), 2 V at 3.18 Å and 4 Mo (2 at 3.21 and 2 at 3.24 Å)"}, "lowest_mixture_of_other_formulas": [{"formula": "Ta3Mo2", "space_group": "R-3m", "share_of_atoms": 0.417, "formation_energy_eV_per_atom": -0.177, "structure_is_from": "Alexandria"}, {"formula": "TaMo", "space_group": "Pm-3m", "share_of_atoms": 0.333, "formation_energy_eV_per_atom": -0.199, "structure_is_from": "OQMD"}, {"formula": "Ta2V3Mo", "space_group": "R-3m", "share_of_atoms": 0.25, "formation_energy_eV_per_atom": -0.18, "structure_is_from": "Alexandria"}], "energy_above_that_mixture_meV_per_atom": 29}, "notes_on_the_results": {"notes": ["The relaxed crystal is itself among the listed phases, one from Alexandria."]}, "run_times": {"relaxation_and_ground_state": ["The learned potential PET-OMat, first guess at the structure, which DFT may not use (8 atoms): 9 s on 4 vCPUs (AMD EPYC).", "r²SCAN single point, 16 runs: from 11 s (8 atoms, 224 k-points, light settings) to 43 s (16 atoms, 112 k-points, spin-polarised, light settings) on 4 vCPUs (AMD EPYC), summing to 5.5 min.", "r²SCAN single point, 5 runs (spin-polarised): from 10 s (16 atoms, 120 k-points, light settings) to 34 s (16 atoms, 320 k-points) on 16 vCPUs (AMD EPYC), summing to 99 s.", "r²SCAN relaxation, 8 runs: from 9 s (8 atoms, 288 k-points, 4 steps) to 46 s (16 atoms, 320 k-points, spin-polarised, 5 steps) on 16 vCPUs (AMD EPYC), summing to 3.5 min.", "r²SCAN single point with band energies (16 atoms, 320 k-points, bands at 170 k-points, spin-polarised): 48 s on 16 vCPUs (AMD EPYC).", "r²SCAN single point with density of states (16 atoms, 108 k-points, 864-point k-mesh for the density of states, spin-polarised): 38 s on 16 vCPUs (AMD EPYC).", "r²SCAN+SOC single point with density of states (16 atoms, 108 k-points, 864-point k-mesh for the density of states): 1.8 min on 16 vCPUs (AMD EPYC).", "Together these used 2.6 vCPU-hours."]}}